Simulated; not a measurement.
{"formula": "Li2GeSe3", "space_group": "Cc", "property": "spin–orbit splittings at the band edges", "method": {"name": "r²SCAN with spin–orbit coupling", "program": "dft", "known_error": "In our tests on 11 semiconductors with no atom heavier than tellurium, r²SCAN's split-off energies were typically 5% under the measured ones (in Carrier and Wei, arXiv:cond-mat/0403409), while its gaps are usually too narrow, and its spin splittings have had only one test against measurement (Sakano et al., arXiv:1205.3005)."}, "notes": ["The bands, and so the gap, were made self-consistent with spin–orbit coupling, with no atom moved.", "Coordinates of k are in the reciprocal axes of the conventional cell.", "The remaining notes are on the crystal's structure and ground state.", "The gap in r²SCAN is typically 20 to 30% too narrow, by our tests."], "caution": "The crystal's structure or ground state is in some doubt; see the notes after the results.", "values": {"r²SCAN_gap_without_the_coupling_eV": 1.69, "r²SCAN_gap_with_the_coupling_eV": 1.63, "valence_top_at": "near k = (0, 0.03, 0)", "conduction_bottom_at": "near k = (0, 0.03, 0)", "valence_spin_splitting_meV": 2, "valence_spin_splitting_coefficient_α_eV_Å": "under 0.05", "conduction_spin_splitting_meV": 6, "conduction_spin_splitting_coefficient_α_eV_Å": 0.14}, "structure": {"cell": {"a": 12.416, "b": 7.095, "c": 7.492, "beta": 120.64}, "sites": [["Li", "4a", 0, 0.0592, 0], ["Li", "4a", 0.1761, 0.414, 0.5655], ["Ge", "4a", 0.3198, 0.0763, 0.0231], ["Se", "4a", 0.1398, 0.1014, 0.3926], ["Se", "4a", 0.3002, 0.395, 0.9497], ["Se", "4a", 0.4517, 0.0661, 0.404]], "relaxed_in": "r²SCAN", "starting_structure": "a calculated one from the Open Quantum Materials Database"}, "ground_state": {"method": "r²SCAN", "program": "dft", "energy_above_hull_meV_per_atom": 1, "magnetic_order": "none"}, "notes_on_the_results": {"notes": ["Without the coupling, neither edge is a threefold level that lies clear of the other bands, so no split-off energy is given.", "Spins at the valence edge: the band's two branches lie 2.1 meV apart. The edge lies 0.025 Å⁻¹ from Γ, where time reversal makes them meet, and under 1 meV higher than the band there. Near Γ they have no splitting that is linear in k, or one with a coefficient under 0.05 eV Å. The fit gives about 0.043, which is too small to be resolved here.", "Spins at the conduction edge: the band's two branches lie 5.8 meV apart. The edge lies 0.025 Å⁻¹ from Γ, where time reversal makes them meet, and under 1 meV lower than the band there. Near Γ they part by 2αk, with a linear coefficient α of 0.14 eV Å roughly across [3 0 2] and next to nothing along it. The spins mix Rashba's pattern with Dresselhaus's. Their component along any one axis makes up at most 56% of their squared length, with each direction of k weighted by its splitting squared. Rashba's pattern makes up 21% of the spins' squared length, with the same weights.", "The remaining notes are on the crystal's structure and ground state.", "Learned potentials relaxed some other structures of this formula and put them higher, and DFT didn't calculate them, so one may still be lower."]}, "run_times": {"this_property": ["r²SCAN+SOC single point with band energies (12 atoms, 36 k-points, with a search for the band edges over many further k-points): 41 s on 16 vCPUs (Intel Xeon)."]}}